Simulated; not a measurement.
{"formula": "BaPa2O6", "space_group": "P-3m1", "property": "refractive index and optical absorption", "method": {"name": "r²SCAN by independent particles, moved to HSE06's gap, without excitons, local fields, phonons or spin–orbit coupling", "program": "dft", "known_error": "In our tests on 54 crystals with direct gaps over 1.2 eV, it missed the refractive index measured below the gap by 3% on average, while Abbe numbers were about a quarter too high, and absorption near the edge was often only half the measured."}, "notes": ["If p, d or f levels of Pa form a band edge, spin–orbit coupling mixes them, which can brighten a weak or forbidden transition, though not one that parity forbids. r²SCAN misplaces the f levels of Pa, so the transitions from or to them are unreliable.", "The onsets share the error of HSE06's gap. In our three tests on gaps that end in an empty f level, HSE06 without spin–orbit coupling lay 0 to 1.1 eV above the measured optical gap.", "Coordinates of k are in the reciprocal axes of the conventional cell.", "The remaining notes are on the crystal's structure and ground state.", "Few compounds of Pa have been made, so a missing competing phase is likelier than usual.", "Where empty 5f levels set the gap, that in r²SCAN can be far narrower than a hybrid functional's, and we haven't tested it against measurement.", "With spin–orbit coupling a gap in r²SCAN is usually too narrow, so it needn't be nearer the real one than the gap without."], "caution": "Some of these results are doubtful; see the notes after them.", "structure": {"cell": {"a": 3.967, "c": 9.801}, "sites": [["Ba", "1a", 0, 0, 0], ["Pa", "2d", "1/3", "2/3", 0.3429], ["O", "2c", 0, 0, 0.2994], ["O", "2d", "1/3", "2/3", 0.1364], ["O", "2d", "1/3", "2/3", 0.5731]], "relaxed_in": "r²SCAN", "starting_structure": "a guess, made by putting other elements into another crystal's structure, and relaxing or resizing it with learned potentials"}, "values": {"refractive_index_at_long_wavelengths": 2.11, "electronic_permittivity": 4.46, "refractive_index_at_589_nm": 2.16, "refractive_index_at_589_nm_by_polarisation": {"across c": 2.13, "along c": 2.22}, "birefringence_at_long_wavelengths": 0.084, "birefringence_at_589_nm": 0.083, "abbe_number": 30, "onset_of_direct_absorption_at_1_per_μm_eV": 5.03, "onset_above_band_gap_eV": 0.13, "onset_of_direct_absorption_at_10_per_μm_eV": 5.09, "direct_absorption_at_589_nm_per_μm": 0, "efficiency_of_an_ideal_solar_cell_0.5_μm_thick_by_direct_absorption_percent": 0.0}, "ground_state": {"method": "r²SCAN", "program": "dft", "energy_above_hull_meV_per_atom": 0, "magnetic_order": "none"}, "notes_on_the_results": {"notes": ["Every transition is moved up by 1.36 eV, which makes the least direct gap 5.03 eV, as in HSE06. The band gap in HSE06 is 4.90 eV, and without phonons nothing is absorbed between the two.", "The transition across r²SCAN's least direct gap, at a point near k = (0.3, 0.08, 0.09), is weak: its Kane energy 2|p|²/m is 0.04 eV, as a mean over polarisations (0.06 across c and 0.00 along c). No transition at that point up to 3.0 eV higher has a mean Kane energy of 1 eV. But absorption is strong just above that gap, so the transition across the least direct gap doesn't describe the edge.", "The polarisations' onsets lie close together: their spread, from where one reaches 1 per μm to where all do, is 0.02 eV.", "Up to 12 eV, the mean ε₂, smoothed by 0.1 eV, has peaks of 5.8 at 5.6 eV and 5.0 at 9.8 eV.", "Spin–orbit coupling, which is left out, narrows the least direct gap by 0.24 eV, and may move the onsets by as much."]}, "run_times": {"this_property": ["HSE06 single point with band energies (9 atoms, 50 k-points, bands at 7 k-points): 46 s on 16 vCPUs (AMD EPYC).", "r²SCAN single point with independent-particle optics (9 atoms, 144 k-points, 94 bands, k·p interpolation between the k-points): 28 s on 4 vCPUs (AMD EPYC).", "r²SCAN single point with independent-particle optics (9 atoms, 144 k-points, 1 k-point for the optics, 46 empty bands): 7 s on 4 vCPUs (AMD EPYC).", "Together these used 15 vCPU-minutes."]}}